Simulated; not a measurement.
{"formula": "MgZnSn2As4", "space_group": "I-4", "property": "Seebeck coefficient against doping and temperature", "of": {"carriers": "holes"}, "method": {"name": "Boltzmann equation at a constant relaxation time, on r²SCAN's bands with spin–orbit coupling and without rVV10", "program": "The DFT code and BoltzTraP2 26.3.1", "known_error": "In our tests on 18 doped crystals with gaps under 1 eV in r²SCAN, it missed 76 measured coefficients by 24 μV/K in the median, and nine in ten by under 100."}, "notes": ["BoltzTraP2 interpolated the bands from 203 k-points that symmetry leaves distinct, and misses further points near the edges by about 1 meV.", "The undoped values hang on the gap, and the coefficient above all on the assumption that electrons and holes have the same relaxation time. At 300 and 600 K they hold only for a perfect crystal, since a real one's defects can outnumber so few carriers. At 300 K the coefficient can be tens of μV/K off, since the sums count no state over 18 kT from the Fermi level.", "Each mass is that of one parabolic band with as many holes and the same conductivity or Seebeck coefficient. Those are of the holes alone, and count the undoped crystal's own among them.", "The values without an axis are for grains of all orientations side by side.", "While one sign of carrier conducts, the coefficient depends on how the relaxation time changes with energy, and not on its length. The second set of values has scattering in proportion to the density of states, which in doped crystals missed measurements by more, nearly always falling short, and sometimes had the wrong sign.", "Doping only moves the Fermi level in the static crystal's bands, which is crude at 10²¹ per cm³. Phonon drag and polarons are left out, and whether the crystal can be so doped or so heated isn't calculated."], "caution": "Some of these results are doubtful; see the notes after them.", "structure": {"cell": {"a": 5.942, "c": 11.848}, "sites": [["Mg", "2a", 0, 0, 0], ["Zn", "2c", 0, 0.5, 0.25], ["Sn", "2b", 0, 0, 0.5], ["Sn", "2d", 0, 0.5, 0.75], ["As", "8g", 0.2376, 0.2593, 0.1288]], "relaxed_in": "r²SCAN+rVV10", "starting_structure": "a calculated one from the Open Quantum Materials Database"}, "values": {"net_doping_per_cm3": [1e+18, 1e+19, 1e+20, 1e+21], "seebeck_coefficient_microvolt_per_K": {"300 K": [456, 266, 113, 44], "600 K": [567, 380, 201, 83], "900 K": [141, 440, 264, 116]}, "seebeck_coefficient_with_scattering_by_density_of_states_microvolt_per_K": {"300 K": [359, 183, 59, 21], "600 K": [215, 286, 122, 39], "900 K": [-356, 40, 170, 57]}, "seebeck_coefficient_by_axis_microvolt_per_K": {"a": {"300 K": [458, 267, 112, 46], "600 K": [567, 380, 202, 85], "900 K": [135, 441, 265, 117]}, "c": {"300 K": [452, 265, 115, 41], "600 K": [567, 379, 200, 80], "900 K": [154, 438, 261, 113]}}, "conductivity_over_relaxation_time_1e18_per_ohm_m_s": {"300 K": [0.057, 0.56, 5.2, 44], "600 K": [0.052, 0.51, 4.9, 44], "900 K": [0.1, 0.49, 4.7, 43]}, "conductivity_over_relaxation_time_by_axis_1e18_per_ohm_m_s": {"a": {"300 K": [0.057, 0.56, 5.2, 45], "600 K": [0.052, 0.51, 4.9, 44], "900 K": [0.1, 0.49, 4.7, 43]}, "c": {"300 K": [0.059, 0.57, 5.3, 44], "600 K": [0.053, 0.52, 5.0, 43], "900 K": [0.1, 0.49, 4.7, 42]}}, "undoped_seebeck_coefficient_microvolt_per_K": {"300 K": -749, "600 K": -355, "900 K": -229}, "undoped_seebeck_coefficient_with_scattering_by_density_of_states_microvolt_per_K": {"300 K": -944, "600 K": -456, "900 K": -294}, "undoped_seebeck_coefficient_by_axis_microvolt_per_K": {"a": {"300 K": -752, "600 K": -358, "900 K": -234}, "c": {"300 K": -742, "600 K": -349, "900 K": -217}}, "undoped_conductivity_over_relaxation_time_1e18_per_ohm_m_s": {"300 K": 1.6e-05, "600 K": 0.012, "900 K": 0.14}, "undoped_conductivity_over_relaxation_time_by_axis_1e18_per_ohm_m_s": {"a": {"300 K": 1.6e-05, "600 K": 0.012, "900 K": 0.14}, "c": {"300 K": 1.5e-05, "600 K": 0.012, "900 K": 0.13}}, "undoped_carriers_of_each_sign_per_cm3": {"300 K": 31000000000000.0, "600 K": 2.9e+16, "900 K": 4.3e+17}, "fermi_level_below_the_valence_band_top_eV": {"300 K": [-0.06, 0.0, 0.1, 0.33], "600 K": [-0.2, -0.07, 0.07, 0.32], "900 K": [-0.35, -0.18, 0.01, 0.3]}, "conductivity_mass_in_electron_masses": {"300 K": [0.49, 0.5, 0.54, 0.64], "600 K": [0.54, 0.55, 0.57, 0.64], "900 K": [0.58, 0.59, 0.6, 0.66]}, "seebeck_mass_in_electron_masses": {"300 K": [0.75, 0.78, 0.9, 1.5], "600 K": [0.94, 0.96, 1.0, 1.5], "900 K": [1.1, 1.1, 1.2, 1.4]}, "highest_power_factor_over_relaxation_time_1e10_W_per_m_K2_s": {"300 K": 8.7, "600 K": 30, "900 K": 57}, "doping_at_that_power_factor_per_cm3": {"300 K": 1e+21, "600 K": 1e+21, "900 K": 1e+21}, "seebeck_coefficient_at_that_power_factor_microvolt_per_K": {"300 K": 45, "600 K": 85, "900 K": 118}, "with_a_coefficient_of_at_least_100_microvolt_per_K": {"highest_power_factor_over_relaxation_time_1e10_W_per_m_K2_s": {"300 K": 6.8, "600 K": 30}, "doping_at_that_power_factor_per_cm3": {"300 K": 1e+20, "600 K": 7e+20}, "seebeck_coefficient_at_that_power_factor_microvolt_per_K": {"300 K": 101, "600 K": 100}}, "gap_of_these_bands_eV": 0.57}, "ground_state": {"method": "r²SCAN+rVV10", "program": "dft", "energy_above_hull_meV_per_atom": 8, "magnetic_order": "none"}, "notes_on_the_results": {"notes": ["The undoped crystal's own electrons and holes change the coefficient by 10 μV/K or more up to 10¹⁹ per cm³ at 900 K, and the second set's often at heavier doping and lower temperature too. Those values hang on the gap, and on giving electrons and holes the same relaxation time. r²SCAN usually makes a gap too narrow. HSE06 gives these bands a gap of 0.93 eV.", "The bands have a gap of 0.57 eV, against a gap of 0.65 eV without spin–orbit coupling.", "Within 0.3 eV of their top, the valence bands have maxima at Γ (one valley) and at Γ (one valley, 0.02 eV lower).", "The highest power factor is sought among the dopings of 10¹⁷ to 10²¹ per cm³ that give the coefficient the carriers' own sign, and leave the Fermi level within 0.5 eV of the gap. At 300 and 600 K its coefficient is under 100 μV/K in size, so the carriers' own conduction of heat would leave a poor thermoelectric.", "The remaining notes are on the crystal's structure and ground state.", "At its size, the gap in r²SCAN+rVV10 is typically 20 to 40% too narrow, by our tests, and can be under half the real one."]}, "run_times": {"this_property": ["r²SCAN single point, 2 runs (8 atoms): 8 s (4×4×4 k-mesh) and 13 s (200 k-points) on 4 vCPUs.", "r²SCAN single point with band energies, 2 runs (8 atoms, 128 k-points): 11 s (bands at 3 k-points) and 29 s (bands at 97 k-points) on 4 vCPUs (AMD EPYC).", "r²SCAN+SOC single point with band energies, 4 runs (8 atoms, 5×5×5 k-mesh): from 19 s (bands at 21 k-points) to 39 s (bands at 89 k-points) on 16 vCPUs (AMD EPYC), summing to 1.9 min.", "BoltzTraP2, band interpolation and Boltzmann transport (8 atoms, 16 bands, 203 irreducible k-points): 15 s on 4 vCPUs (AMD EPYC).", "BoltzTraP2, band interpolation and search for valleys (8 atoms, 16 bands, 203 irreducible k-points): 11 s on 4 vCPUs (AMD EPYC).", "Together these used 37 vCPU-minutes."]}}